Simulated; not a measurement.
{"formula": "CoPd6Cu", "space_group": "Fm-3m", "property": "electric field gradients and quadrupole couplings", "method": {"name": "r²SCAN", "program": "our DFT code", "known_error": "In our tests on 74 crystals, none a known magnet or with a U, 83 quadrupole couplings lay typically 10% from the measured ones, but small ones can be far off, and in four salts with nearly degenerate d orbitals Fe's Mössbauer splittings were mostly 1.6 to 3 times too large."}, "notes": ["The gradients are for atoms at rest. Vzz is the tensor's principal value of largest size. A coupling is the size of eQVzz/h, for the isotope's tabulated quadrupole moment Q (Stone, IAEA, INDC(NDS)-0833, 2021).", "The gradient at Pd is what is left of large parts that cancel. In our repeats of gradients over 0.3 × 10²¹ V/m² that passed our other checks, our DFT code's and VASP's sizes differed by over a quarter at 3 of 36 sites of Pd and 12 of 55 of Pt.", "The gradients are those of the magnetic state, whose order, uneven filling of the orbitals or slight distortion can give a site a gradient or an asymmetry that the structure's symmetry forbids. Where it makes a site's atoms differ, the largest is given. An NQR line leaves out the hyperfine field of that order, which would split it.", "The remaining notes are on the crystal's structure and ground state.", "r²SCAN puts the magnetic metals Cr, Fe and Co too low in energy beside many of their compounds, so one that has been made can seem unstable, most of all where that element is among its competing phases.", "r²SCAN can give a metal moments that are too large, or that the real one lacks, and can choose the wrong order."], "values": {"sites": {"Co": {"Vzz_1e21_V_per_m2": 0.0}, "Pd": {"Vzz_1e21_V_per_m2": -1.09, "asymmetry": 0.73, "Vzz_axis": "along ⟨110⟩ (towards a neighbouring Cu)", "isotope": "105Pd", "quadrupole_coupling_size_MHz": 17.3, "highest_NQR_line_MHz": 4.79}, "Cu": {"Vzz_1e21_V_per_m2": 0.0}}}, "structure": {"cell": {"a": 7.688}, "sites": [["Co", "4a", 0, 0, 0], ["Pd", "24d", 0, 0.25, 0.25], ["Cu", "4b", 0.5, 0.5, 0.5]], "relaxed_in": "r²SCAN", "starting_structure": "a calculated one, made by putting other elements into a structure from the Materials Project or the Crystallography Open Database and relaxing it with the learned potential PET-OMat"}, "ground_state": {"method": "r²SCAN", "program": "our DFT code", "energy_above_hull_meV_per_atom": 30, "magnetic_order": "ferromagnetic"}, "notes_on_the_results": {"notes": ["By Löwdin's projections, Pd's d orbitals hold 9.34 electrons, and dxy + dx²−y² − (dxz + dyz)/2 − dz² is −0.05, with z along the axis of Vzz. These counts move charge from anions to cations, so they compare only between sites with like neighbours, and to about 0.03 electron. A positive imbalance makes Vzz more positive, but uneven p orbitals, which aren't counted, often outweigh it."]}, "run_times": {"this_property": ["Our DFT code, r²SCAN single point with electric field gradients (8 atoms, 15×15×15 k-mesh, spin-polarised): 36 s on 16 vCPUs (AMD EPYC).", "Our DFT code, r²SCAN single point with electric field gradients (8 atoms, 12×12×12 k-mesh, spin-polarised): 99 s on 4 vCPUs (AMD EPYC).", "Our DFT code, r²SCAN single point (8 atoms, 9×9×9 k-mesh, spin-polarised): 46 s on 4 vCPUs (AMD EPYC).", "Together these used 19 vCPU-minutes."]}}